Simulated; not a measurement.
{"formula": "Sc2Co3Si5", "space_group": "C2/c", "property": "Bader charges", "method": {"name": "r²SCAN, with Bader's analysis of the density", "program": "our DFT code", "known_error": "In our tests on over 100 crystals, our DFT code's and VASP's mean charges of an element differed by 0.01 e in the median, and by about 0.3 e at most, in perchlorates, where our DFT code's match a calculation with all the electrons."}, "notes": ["Sites are numbered by element in the order of the structure's list, and are given only where an element's atoms differ by 0.05 e or more.", "A Bader charge is not an oxidation state: in a salt it's usually smaller, and in an alloy it also counts how the atoms share the space.", "Our own script averages the atoms' charges, and gives any maximum of the density on a bond between two like atoms of a non-metal or metalloid to those atoms.", "Electrons between the atoms, as in an electride, count as an atom's unless the density has a maximum there.", "The remaining notes are on the crystal's structure and ground state.", "r²SCAN can give a metal moments that are too large, or that the real one lacks, and can choose the wrong order."], "caution": "The crystal's structure or ground state is in some doubt; see the notes after the results.", "structure": {"cell": {"a": 10.364, "b": 11.142, "c": 5.316, "beta": 118}, "sites": [["Sc", "8f", 0.2314, 0.1402, 0.2346], ["Co", "4e", 0, 0.5025, 0.25], ["Co", "8f", 0.0962, 0.1401, 0.6285], ["Si", "4e", 0, 0.0146, 0.25], ["Si", "4e", 0, 0.2728, 0.25], ["Si", "4e", 0, 0.7094, 0.25], ["Si", "8f", 0.1696, 0.4042, 0.1698]], "relaxed_in": "r²SCAN", "starting_structure": "a calculated one from the Materials Project"}, "values": {"mean_charges_e": {"Sc": 1.59, "Co": -0.96, "Si": -0.06}, "charges_of_unlike_sites_e": {"Co1": -0.54, "Co2": -1.17, "Si1": 0.3, "Si2": -0.21, "Si3": 0.02, "Si4": -0.21}, "mean_basin_volumes_Å3": {"Sc": 10.5, "Co": 14.2, "Si": 14.4}}, "ground_state": {"method": "r²SCAN", "program": "our DFT code", "energy_above_hull_meV_per_atom": 0, "magnetic_order": "antiferromagnetic", "kind_of_order_is_decided_in_this_method": false}, "notes_on_the_results": {"notes": ["The remaining notes are on the crystal's structure and ground state.", "The magnetic order is undecided, since the lowest states are too close to rank with confidence."]}, "run_times": {"this_property": ["Our DFT code, r²SCAN single point with Bader charges (40 atoms, 180 k-points, spin-polarised): 3.9 min on 16 vCPUs (AMD EPYC)."]}}